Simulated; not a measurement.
{"formula": "LiGaAs2O7", "space_group": "C2", "property": "relaxed structure and formation energy", "method": {"name": "r²SCAN", "program": "dft", "known_error": "On oxides and halides in our tests, it missed measured formation enthalpies by 0.07 eV per atom and volumes by 1% on average. Its competing phases and elements may have used one too. Put on one zero, their energies agreed within 0.13 meV per atom in nine of ten, but about one magnetic run in fifty ended in another state."}, "notes": ["A learned potential took the relaxation's first steps, and DFT finished it. No distortion of lower symmetry was looked for, except any that an order of spins or orbitals brings, so the crystal may be unstable against one.", "The hull is built from a list of measured and predicted phases of these elements, in the same method. Most of those were relaxed by a learned potential and then loosely by DFT, which in a few left the potential's cell as it was.", "A label such as O1 counts that element's sites, in the structure's order.", "The formation energy is relative to bcc Li, α-Ga, black As (not its usual form) and O₂ molecules.", "Our list of phases has no other structure of this formula, so none was compared.", "The gap in r²SCAN is typically 20 to 30% too narrow, by our tests."], "values": {"formation_energy_eV_per_atom": -1.682, "energy_above_hull_meV_per_atom": 0, "cohesive_energy_eV_per_atom": 4.41, "band_gap_eV": 3.77, "gap_is_direct": false, "least_direct_gap_eV": 3.89, "density_g_per_cm3": 4.52, "volume_Å3_per_atom": 11.3, "magnetic_order": "none", "dimensions_of_bonding": 3, "is_polar": true, "nearest_neighbours_Å": {"As–O": 1.66, "Ga–O": 1.92, "Li–O": 2.02}, "neighbours": {"Li": "8 O (4 at 2.02 to 2.06 and 4 at 2.83 to 2.86 Å)", "Ga": "6 O (2 at 1.92, 2 at 1.98 and 2 at 2.01 Å) [GaO₆ octahedron, angles 83 to 101°]", "As": "4 O (1 at 1.66, 2 at 1.68 and 1 at 1.75 Å) [AsO₄ tetrahedron, angles 98 to 119°]", "O1": "2 As at 1.75 Å (132° apart)", "O2 and O4": "1 As at 1.68 Å, 1 Ga at 1.98 to 2.01 Å and 1 Li at 2.02 to 2.06 Å", "O3": "1 As at 1.66 Å, 1 Ga at 1.92 Å (As–O–Ga 154°) and 1 Li at 2.83 Å"}, "shortest_distances_of_other_pairs_Å": {"Li–Ga": 3.07, "Li–As": 3.13}, "lowest_mixture_of_other_formulas": [{"formula": "GaAsO4", "space_group": "P3_121", "share_of_atoms": 0.545, "formation_energy_eV_per_atom": -1.65, "structure_is_from": "the Materials Project"}, {"formula": "LiAsO3", "space_group": "R-3", "share_of_atoms": 0.455, "formation_energy_eV_per_atom": -1.716, "structure_is_from": "the Materials Project"}], "energy_above_that_mixture_meV_per_atom": -3}, "measured": ["Measured on LiGaAs2O7 (monoclinic): density 4.543 g/cm³ (X-ray density from lattice parameters)."], "structure": {"cell": {"a": 6.654, "b": 8.191, "c": 4.703, "beta": 104.17}, "sites": [["Li", "2a", 0, 0, 0], ["Ga", "2a", 0, 0.3752, 0], ["As", "4c", 0.2151, 0.7152, 0.4065], ["O", "2b", 0, 0.8014, 0.5], ["O", "4c", 0.1067, 0.1946, 0.2736], ["O", "4c", 0.1631, 0.5308, 0.2633], ["O", "4c", 0.25, 0.3578, 0.8336]], "relaxed_in": "r²SCAN", "before_relaxation": {"source": "a calculated one from the Materials Project", "space_group": "C2", "cell": {"a": 6.75, "b": 8.344, "c": 4.775, "beta": 104.06}, "sites": [["Li", "2a", 0, 0, 0], ["Ga", "2a", 0, 0.3754, 0], ["As", "4c", 0.2163, 0.714, 0.4061], ["O", "2b", 0, 0.8006, 0.5], ["O", "4c", 0.1053, 0.1938, 0.2719], ["O", "4c", 0.1673, 0.5294, 0.2614], ["O", "4c", 0.2496, 0.359, 0.8324]]}}, "notes_on_the_results": {"notes": ["Through its 8 O, Li shares edges with 3 Ga and 2 As, and corners with 2 Li and 6 As. Through its 6 O, Ga shares edges with 3 Li, and corners with 6 As. Through its 4 O, As shares an edge with 1 Li, and corners with 3 Li, 3 Ga and 1 As (As–O–As 132°).", "The relaxed crystal is itself among the listed phases, one from the Materials Project, and the Materials Project or the COD lists a sample in its space group.", "No moments survive from a start with parallel spins.", "The band gap is indirect, from the zone-boundary point k = (0, 0, 0.5) to Γ. The least direct gap lies at Γ. Here k is in the reciprocal axes of the conventional cell."]}, "run_times": {"relaxation_and_ground_state": ["r²SCAN single point, 2 runs (11 atoms): 15 s (80 k-points, spin-polarised) and 18 s (324 k-points) on 4 vCPUs (AMD EPYC).", "r²SCAN relaxation (11 atoms, 80 k-points, 5 steps): 15 s on 4 vCPUs (AMD EPYC).", "r²SCAN single point with band energies, 2 runs (11 atoms, 80 k-points): 11 s (bands at 21 k-points) and 19 s (bands at 146 k-points) on 4 vCPUs (AMD EPYC).", "Together these used 5.2 vCPU-minutes."]}}